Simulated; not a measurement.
{"formula": "Pd2RuF8", "space_group": "C2/m", "property": "band gap and magnetic moments under pressure", "method": {"name": "r²SCAN, from cells of slightly less and more volume with the shape and atoms relaxed, at 0 K", "program": "dft", "known_error": "In our tests of r²SCAN on nine mostly stiff crystals without moments, the gap's dE/d ln V was on average 1.0 eV from the measured one and its dE/dP 7 meV per GPa, though a soft crystal's error per GPa can be many times that, and those tests say nothing of a magnet's slopes."}, "notes": ["The remaining notes are on the crystal's structure and ground state.", "r²SCAN can choose the wrong magnetic order, or give one to a crystal that really has none."], "caution": "Some of these results are doubtful; see the notes after them.", "values": {"gap_slope_with_pressure_meV_per_GPa": 14.1, "gap_slope_with_log_volume_eV": -0.54, "least_direct_gap_slope_with_log_volume_eV": -0.62, "log_moment_slope_with_log_volume": 0.09, "hydrostatic_bulk_modulus_GPa": 38.4}, "structure": {"cell": {"a": 9.386, "b": 7.006, "c": 4.427, "beta": 94.41}, "sites": [["Pd", "4i", 0.3752, 0, 0.7544], ["Ru", "2a", 0, 0, 0], ["F", "4i", 0.1426, 0, 0.7249], ["F", "4i", 0.3957, 0, 0.2553], ["F", "8j", 0.1128, 0.193, 0.227]], "relaxed_in": "r²SCAN", "starting_structure": "a calculated one from the Alexandria database"}, "ground_state": {"method": "r²SCAN", "program": "dft", "energy_above_hull_meV_per_atom": 42, "band_gap_eV": 0.68, "magnetic_order": "antiferromagnetic"}, "notes_on_the_results": {"notes": ["With 2% less and more volume (steps of 0.02 in ln V), and the shape and atoms relaxed, in the same magnetic order, the pressure changes by +0.73 and −0.80 GPa, which is a bulk modulus of 38.4 GPa. Each 1% of volume changes a by 0.64%, b by 0.09% and c by 0.11%, and the angles too.", "The r²SCAN gap changes by +13 meV when squeezed and by −9 meV when stretched, so dE/d ln V is −0.54 eV and dE/dP is 14.1 meV per GPa.", "The least direct gap changes by +12 meV when squeezed and by −13 meV when stretched, so its dE/d ln V is −0.62 eV and its dE/dP is 16.2 meV per GPa.", "The integral of the spin density's size, which is 0.50 μB per atom, changes by −0.14% when squeezed and by +0.23% when stretched, so d ln m/d ln V is 0.09.", "Its elastic constants give a hydrostatic bulk modulus of 34.8 GPa instead, so the modulus and any slopes are rough.", "A slope of under 1 eV in the volume is within the method's error, so even its sign is unsure.", "The remaining notes are on the crystal's structure and ground state.", "Without a U, the gap in r²SCAN of a compound with moments on an open d shell can be several times too narrow.", "The ground state leaves out spin–orbit coupling, which is strong on Ru, and can change or remove the moments, and with them the order and any gap."]}, "run_times": {"this_property": ["r²SCAN relaxation in a fixed cell, 9 runs (22 atoms, 144 k-points, spin-polarised): from 42 s (3 steps) to 79 s (5 steps) on 16 vCPUs (AMD EPYC), summing to 8.0 min.", "r²SCAN single point with band energies, 3 runs (22 atoms, 144 k-points, spin-polarised): from 21 s (bands at 55 k-points) to 35 s (bands at 53 k-points) on 16 vCPUs (AMD EPYC), summing to 79 s.", "Together these used 2.5 vCPU-hours."]}}